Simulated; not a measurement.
{"fragment": "MoCp", "formula": "MoC5H5", "abbreviations": {"Cp": "cyclopentadienyl, C5H5"}, "face": "Mo₃Si(110)", "about": "Part of a network of reactions for the thermal atomic layer deposition of Mo3Si on itself. The slab was cut from the crystal at rev-vdW-DF2's lattice (a = 4.891 Å), and is 6.7 Å thick, with its lowest 44% of atoms held and Si outermost. In rev-vdW-DF2 it had the lowest surface energy of 15 endings of 5 low-index faces that aren't polar, each in its smallest cell, at chemical potentials midway between those of the film's equilibria with its two neighbouring solids. In rev-vdW-DF2's tests of this slab with Cl, CO and an adatom, a finer k-mesh than the energies' moved an energy of adsorption by up to 0.008 eV (0.5%), a wider cell (where the site was the same) by 0.005 eV (0.3%), and more held layers by 0.05 eV (3.1%), where the percentages are of those energies' mean size.", "method": "Plane-wave PAW DFT. rev-vdW-DF2 made the structures and vibrations, from starts that learned potentials proposed, and r²SCAN+rVV10, optB88-vdW and RPBE are single points on those structures. optB88-vdW is close kin to rev-vdW-DF2, so their agreement shows little, and RPBE has no dispersion, so it binds large fragments too weakly. A star marks what is adsorbed. Each fragment is alone in its cell on a clean face, where a film that grows is crowded and rough. Energies are electronic, with no zero-point energy unless they say so. The slab is Mo48Si24, with its lowest 32 atoms held, in a cell of 1.35 nm² by 22.5 Å, with a dipole correction. Its k-mesh is 2×2 shifted for structures and 3×3 shifted for energies, which are extrapolated from a Gaussian smearing of 0.2 eV. Each energy had a search for lower electronic states. rev-vdW-DF2's also tested for a magnet, and the other methods have spin only where it found one. Free molecules and solids were relaxed in rev-vdW-DF2 too, in cells and meshes of their own, and each method has one cutoff for them and the slab. Atoms count as bonded within 1.22 times the sum of their covalent radii plus 0.1 Å, and hollows of different stacking aren't told apart. Wavenumbers are with the slab held still, so by the reduced mass the stretch of a bond to one of its atoms is too low, by up to about half where that atom is much the lighter.", "search": "The learned potential PET-MAD relaxed 112 starts, which were made by docking it at random sites. It then tried 96 changes to the lowest. Another learned potential relaxed 144 more starts. DFT relaxed 3 of the proposed structures.", "known_errors": ["Against 9 binding energies of H, O and small molecules on Ru, Rh and Ir, derived from measurements, the mean absolute error was 0.33 eV (29% of the mean size) in rev-vdW-DF2, 0.49 (43%) in r²SCAN+rVV10, 0.33 (29%) in optB88-vdW and 0.29 (25%) in RPBE. In rev-vdW-DF2, all of them were too strong. RPBE's error is mostly that of NH₃ and two alkanes, which it binds too weakly or not at all. In rev-vdW-DF2, 7 differences between them of over 0.2 eV (0.61 on average) were 25% off, and 100% had the right sign. So rev-vdW-DF2 missed our pass mark (0.2 eV and 25%, with differences under 50% off and 85% right in sign). Trends between faces are barely tested. No measured case had a halogen, a precursor or a large ligand, or was on Mo or a compound.", "In all 26 whole reactions that were checked against tabulated enthalpies (of metal halides, carbonyls and RuO₄), all four methods put the way from the gaseous precursor to the film too far uphill, by a mean 1.6 to 1.9 eV a molecule (47% to 57% of the mean size). Their spread doesn't show this error, and how it's shared among the steps is unknown.", "A random 75 early fragments were searched again, about three times as hard and from another seed. In rev-vdW-DF2 that found a state over 0.1 eV lower (3% of a mean formation energy) in 6 of them, by at most 0.8 eV. The larger ones among them had had about 50 to 65 starts on PET-MAD, where later ones have 112."], "first_starts_that_became_something_else_on_PET-MAD": {"Mo(cyclo[CCHCHCHCH])* + H*": 1}, "formation_energy_eV": {"reaction": "Mo(solid) + 5 CH4(g) → Mo(Cp)* + 7.5 H2(g)", "rev-vdW-DF2": 4.22, "r²SCAN+rVV10": 4.88, "optB88-vdW": 4.24, "RPBE": 5.47, "range": "1.25 eV, 27% of their mean size (0.66 eV without RPBE)", "signs": "agree"}, "in_rev-vdW-DF2": {"bonded": "Mo to 3 Mo and 3 Si", "bonds_to_the_slab_Å": {"Mo1–Si(s)": [2.54, 2.75, 2.76], "Mo1–Mo(s)": [2.56, 2.94, 2.94]}, "own_bonds_Å": {"Mo1–C2": 2.36, "Mo1–C4": 2.37, "C2–C4": 1.43, "Mo1–C6": 2.34, "C4–C6": 1.42, "Mo1–C8": 2.32, "C6–C8": 1.43, "Mo1–C10": 2.34, "C2–C10": 1.43, "C8–C10": 1.43}, "bader_charge_e": 0.31, "bader_charges_e": {"Mo1": 0.61, "C2": -0.13, "C4": -0.12, "C6": -0.13, "C8": -0.13, "C10": -0.12}, "work_function_eV": {"clean": 4.7, "with_it": 4.2}, "d_band_centre_of_the_bonded_atoms_when_clean_eV": -0.36, "largest_move_of_a_slab_atom_Å": 0.17, "wavenumbers_cm-1": "43 52 68 106 146 162 325 333 351 577 583 785 790 805 811 813 878 878 987 994 1044 1045 1098 1242 1342 1343 1403 1407 3134 3135 3147 3150 3158", "structure_Å": "Mo1 0.00 0.00 1.02; C2 -1.18 -0.38 3.03; H3 -2.22 -0.70 3.05; C4 -0.03 -1.24 3.03; H5 -0.05 -2.33 3.05; C6 1.13 -0.42 3.02; H7 2.16 -0.77 3.06; C8 0.71 0.95 3.01; H9 1.36 1.82 3.02; C10 -0.72 0.97 3.02; H11 -1.35 1.85 3.06; Mo(s) 0.64 -1.25 -1.57; Mo(s) -1.39 0.18 -1.57; Mo(s) 1.12 1.58 -0.65; Si(s) 2.55 -0.47 0.08; Si(s) -1.28 2.25 0.08; Si(s) -1.36 -1.93 0.07"}, "run_times": ["a search for a fragment's poses with the learned potential PET-MAD (83 atoms): 507 s on 16 vCPUs (Intel Xeon).", "relaxations with a learned potential, and not DFT (83 atoms): 23 s on one shared H100.", "rev-vdW-DF2 relaxation of a slab, 4 runs (72 to 83 atoms): 31 to 593 s each on 16 vCPUs (AMD EPYC, Intel Xeon).", "rev-vdW-DF2 single point on a slab, with a search for lower electronic states, 3 runs (72 to 83 atoms): 19 to 477 s each on 16 vCPUs (AMD EPYC, Intel Xeon).", "r²SCAN+rVV10 single point on a slab, with a search for lower electronic states, 2 runs (72 to 83 atoms): 95 to 123 s each on 16 vCPUs (AMD EPYC).", "optB88-vdW single point on a slab, with a search for lower electronic states, 2 runs (72 to 83 atoms): 30 to 69 s each on 16 vCPUs (AMD EPYC, Intel Xeon).", "RPBE single point on a slab, with a search for lower electronic states, 2 runs (72 to 83 atoms): 39 to 46 s each on 16 vCPUs (AMD EPYC).", "rev-vdW-DF2 force constants of an adsorbate by finite differences in the DFT code, 2 runs (83 atoms): 595 to 698 s each on 16 vCPUs (AMD EPYC, Intel Xeon)."]}